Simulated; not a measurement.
{"formula": "BaAgScS3", "space_group": "Cmcm", "property": "Bader charges", "method": {"name": "r²SCAN, with Bader's analysis of the density", "program": "our DFT code", "known_error": "In our tests on over 100 crystals, our DFT code's and VASP's mean charges of an element differed by 0.01 e in the median, and by about 0.3 e at most, in perchlorates, where our DFT code's match a calculation with all the electrons."}, "notes": ["Sites are numbered by element in the order of the structure's list, and are given only where an element's atoms differ by 0.05 e or more.", "A Bader charge is not an oxidation state: in a salt it's usually smaller, and in an alloy it also counts how the atoms share the space.", "Our own script averages the atoms' charges, and gives any maximum of the density on a bond between two like atoms of a non-metal or metalloid to those atoms.", "The remaining notes are on the crystal's structure and ground state.", "r²SCAN puts Cu's and Ag's filled d levels too high, so such a compound's gap is typically 0.6 to 1.1 eV too narrow, and can close."], "values": {"mean_charges_e": {"Ag": 0.25, "Ba": 1.49, "Sc": 1.88, "S": -1.21}, "charges_of_unlike_sites_e": {"S1": -1.17, "S2": -1.23}, "mean_basin_volumes_Å3": {"Ag": 18.1, "Ba": 25.8, "Sc": 10.7, "S": 27.5}}, "structure": {"cell": {"a": 4.013, "b": 13.612, "c": 10.043}, "sites": [["Ag", "4c", 0, 0.4639, 0.25], ["Ba", "4c", 0, 0.7459, 0.25], ["Sc", "4a", 0, 0, 0], ["S", "4c", 0, 0.0724, 0.25], ["S", "8f", 0, 0.3714, 0.0402]], "relaxed_in": "r²SCAN", "starting_structure": "a calculated one from the Open Quantum Materials Database"}, "ground_state": {"method": "r²SCAN", "program": "our DFT code", "energy_above_hull_meV_per_atom": 47, "magnetic_order": "none"}, "run_times": {"this_property": ["Our DFT code, r²SCAN single point with Bader charges (12 atoms, 144 k-points): 19 s on 4 vCPUs (AMD EPYC)."]}}